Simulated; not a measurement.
{"formula": "SrCoO3", "space_group": "C222_1", "property": "magnetic ground state among collinear orders", "method": {"name": "r²SCAN+U (U = 2.3 eV on Co)", "program": "dft", "known_error": "On oxides and halides with a U in our tests, it told rightly whether a magnet has a net moment or is an antiferromagnet in 158 of 184, missed measured ordered moments by 0.3 μB on average, and gave an order to 10 of 11 that really have none. Its competing phases and elements may have used any of our builds. Put on one zero, their energies agreed within 0.13 meV per atom in nine of ten, but about one magnetic run in fifty ended in another state."}, "notes": ["The moments are spins alone, and a site's is that within a sphere whose radius is about 0.4 of its atom's shortest bond.", "A label such as O1 counts that element's sites, in the structure's order.", "In our tests on oxides, the gap in r²SCAN with a U missed measured ones by 0.5 eV on average, and was about as often too wide as too narrow."], "caution": "Some of these results are doubtful; see the notes after them.", "structure": {"cell": {"a": 5.452, "b": 9.316, "c": 8.989}, "sites": [["Sr", "4a", 0.0226, 0, 0], ["Sr", "4b", 0, 0.3355, 0.25], ["Co", "8c", 0.0158, 0.3342, 0.8874], ["O", "4a", 0.5527, 0, 0], ["O", "4b", 0, 0.8161, 0.25], ["O", "8c", 0.1917, 0.2461, 0.4836], ["O", "8c", 0.2251, 0.4085, 0.7372]], "relaxed_in": "r²SCAN+U (U = 2.3 eV on Co)", "starting_structure": "a calculated one from the Open Quantum Materials Database"}, "values": {"magnetic_order": "antiferromagnetic", "kind_of_order_is_decided_in_this_method": true, "net_moment_μB_per_formula_unit": 0.0, "site_moments_μB": {"Co": [0.96, -0.96], "O1": [0.08, -0.08], "O3": [0.04, -0.04], "O4": [0.09, -0.09]}, "list_of_orders": [{"order": "the ground state's order (spins opposed in all of the Co–Co pairs at 2.48 Å, none at 3.69 Å and none at 3.74 Å)", "energy_meV_per_magnetic_atom": -3.4}, {"order": "parallel spins", "energy_meV_per_magnetic_atom": 0}, {"order": "spins opposed in all of the Co–Co pairs at 2.48 Å, none at 3.69 Å and all at 3.74 Å", "energy_meV_per_magnetic_atom": 1.9}, {"order": "spins opposed in all of the Co–Co pairs at 2.48 Å, all at 3.69 Å and none at 3.74 Å", "energy_meV_per_magnetic_atom": 2.1}, {"order": "spins opposed in all of the Co–Co pairs at 2.48 Å, all at 3.69 Å and all at 3.74 Å", "energy_meV_per_magnetic_atom": 9.4}]}, "measured": ["Measured on SrCoO3 (Pm-3m): net moment 0.5 μB/atom (on a bulk sample).", "Measured on SrCoO3 (cubic perovskite, Pm-3m): saturation moment per atom 0.5 μB."], "ground_state": {"method": "r²SCAN+U", "program": "dft", "energy_above_hull_meV_per_atom": 39}, "notes_on_the_results": {"notes": ["By their coarse meshes of k-points, the list's energies can be several meV off.", "Another structure of this formula, one built by analogy with a form of BaSr₃Co₄O₁₂, in space group Pnma, lies 36 meV per atom below the crystal.", "Spins are opposed in all of the Co–Co pairs at 2.48 Å. The spins form (001) layers 2.0 to 2.5 Å apart, two up and two down. The pairs that O bridges at over 140° are Co–O–Co at 3.69 Å (168°) and 3.74 Å (164°), all parallel.", "This is the lowest state found from 16 collinear starts. The list's distances and energies, per Co, are from rougher runs with fewer k-points, on the structure relaxed from parallel spins. With the full k-points, and relaxed only where that promised a gain, this state lies 3.4 meV per Co below parallel spins. Relaxing this order promised next to no gain, so its structure is the one to which the parallel start relaxed. The list leaves out further states, from +4.2 up.", "The electrons with a U may settle in several states, and this is the lowest that a search found in this cell. A run that starts from free atoms' orbitals, with high parallel spins, ends instead in a metal with moments of 2.3 μB. That lies 80 meV per atom above the lowest state that a search of the orbitals finds, with both on a starting guess that a learned potential had relaxed and DFT hadn't."]}}